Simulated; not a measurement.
{"formula": "Li2PtIn", "space_group": "F-43m", "property": "plasma frequency and Fermi velocity", "method": {"name": "r²SCAN", "program": "The DFT code and BoltzTraP2 26.3.1", "known_error": "In our tests on 28 metals, its plasma frequencies missed the measured ones by 13% in the median and were mostly too high, most of all in the magnets Fe and FeSn, at 1.7 and 2.6 times the measured."}, "notes": ["BoltzTraP2 interpolated the bands from 120 irreducible k-points. The sums over the Fermi surface are at 300 K, without spin–orbit coupling. The plasma frequency is Drude's, unscreened. All electrons are taken to have one mean free path λ, which isn't calculated. Correlations that make electrons heavier are left out."], "structure": {"cell": {"a": 6.327}, "sites": [["Li", "4a", 0, 0, 0], ["Li", "4c", 0.25, 0.25, 0.25], ["Pt", "4b", 0.5, 0.5, 0.5], ["In", "4d", 0.75, 0.75, 0.75]], "relaxed_in": "r²SCAN", "starting_structure": "a calculated one from the Materials Project"}, "values": {"plasma_frequency_eV": 7.22, "rms_fermi_velocity_1e5_m_per_s": 9.64, "resistivity_times_mean_free_path_1e-16_ohm_m2": 9.45}, "ground_state": {"method": "r²SCAN", "program": "dft", "energy_above_hull_meV_per_atom": 0, "magnetic_order": "none"}, "run_times": {"this_property": ["r²SCAN single point with band energies, 3 runs (4 atoms, 9×9×9 k-mesh): from 7 s (bands at 56 k-points) to 9 s (bands at 320 k-points) on 4 vCPUs (AMD EPYC), summing to 23 s.", "BoltzTraP2, band interpolation and Boltzmann transport, 2 runs (4 atoms, 3 bands): 6 s (56 irreducible k-points) and 6 s (120 irreducible k-points) on 4 vCPUs (AMD EPYC).", "Together these used 2.3 vCPU-minutes."]}}